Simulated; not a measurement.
{"formula": "V5Sb", "space_group": "Cmmm", "property": "Bader charges", "method": {"name": "r²SCAN, with Bader's analysis of the density", "program": "our DFT code", "known_error": "In our tests on over 100 crystals, our DFT code's and VASP's mean charges of an element differed by 0.01 e in the median, and by about 0.3 e at most, in perchlorates, where our DFT code's match a calculation with all the electrons."}, "notes": ["Sites are numbered by element in the order of the structure's list, and are given only where an element's atoms differ by 0.05 e or more.", "A Bader charge is not an oxidation state: in a salt it's usually smaller, and in an alloy it also counts how the atoms share the space.", "Our own script averages the atoms' charges, and gives any maximum of the density on a bond between two like atoms of a non-metal or metalloid to those atoms.", "Electrons between the atoms, as in an electride, count as an atom's unless the density has a maximum there.", "The values leave out spin–orbit coupling."], "caution": "The crystal's structure or ground state is in some doubt; see the notes after the results.", "structure": {"cell": {"a": 4.269, "b": 12.481, "c": 3.265}, "sites": [["V", "2a", 0, 0, 0], ["V", "4i", 0, 0.322, 0], ["V", "4j", 0, 0.163, 0.5], ["Sb", "2c", 0.5, 0, 0.5]], "relaxed_in": "r²SCAN", "starting_structure": "a calculated one from the Alexandria database"}, "values": {"mean_charges_e": {"V": 0.24, "Sb": -1.18}, "charges_of_unlike_sites_e": {"V1": 0.36, "V2": 0.18, "V3": 0.23}, "mean_basin_volumes_Å3": {"V": 13.0, "Sb": 22.1}}, "ground_state": {"method": "r²SCAN", "program": "our DFT code", "energy_above_hull_meV_per_atom": 83, "magnetic_order": "ferrimagnetic", "kind_of_order_is_decided_in_this_method": false}, "notes_on_the_results": {"notes": ["The remaining notes are on the crystal's structure and ground state.", "The magnetic order is undecided, since the lowest states are too close to rank with confidence. DFT often gives a metal weak moments that the real one lacks, so this one's may not be real."]}, "run_times": {"this_property": ["Our DFT code, r²SCAN single point with Bader charges (6 atoms, 960 k-points, spin-polarised): 3.3 min on 4 vCPUs (Intel Xeon)."]}}